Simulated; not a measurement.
{"formula": "Ba2SmOsO6", "space_group": "Fm-3m", "property": "magnetic ordering temperature, exchange couplings and magnons", "method": {"name": "r²SCAN linear response, with a classical Monte Carlo", "program": "Our DFT code and UppASD 6.0.2", "known_error": "On insulators it came within a fifth of the measured ordering temperature for 10 of 16 in our first test, but within a quarter for only 3 of 11 in a second, where it gave 0.5 to 5 times the measured one."}, "notes": ["These values belong to the calculated collinear order, which may well not be the real one, and another order would have others.", "The spins are turned slightly, with all the electrons free to relax, and the energy is mapped on E = −Σ J e·e over pairs of unit vectors, so a positive J favours parallel spins.", "The response is on a k-mesh of 108 points, with 212 empty bands and a smearing of 0.05 eV.", "The model leaves out anisotropy, which can hold a collinear order against a small gain.", "The Curie–Weiss temperature is much rougher than an ordering temperature, and can have the wrong sign where couplings compete.", "A coupling's neighbours are the number of such pairs that an atom of its first site has, on average.", "With the same couplings, quantum spins S would have mean-field and Curie–Weiss temperatures (S + 1)/S times as large as these classical ones.", "The values leave out spin–orbit coupling.", "The remaining notes are on the crystal's structure and ground state.", "Sm is calculated as trivalent, with its 4f electrons held in the core, so their moment and levels are left out. Its PAW file is pslibrary's, regenerated with an added f projector that was set by agreement with VASP.", "Sm's empty 4f level may really lie below the conduction band, and narrow the gap.", "The ground state's values with spin–orbit coupling are our DFT code's without it, plus the changes that VASP finds in r²SCAN, since our DFT code can't add it with our PAW files that hold 4f electrons in the core.", "The magnetic orders were compared without spin–orbit coupling, which is strong on Os, and can change which is lowest.", "r²SCAN can choose the wrong magnetic order, or give one to a crystal that really has none."], "caution": "Some of these results are doubtful; see the notes after them.", "structure": {"cell": {"a": 8.473}, "sites": [["Ba", "8c", 0.25, 0.25, 0.25], ["Sm", "4a", 0, 0, 0], ["Os", "4b", 0.5, 0.5, 0.5], ["O", "24e", 0.2685, 0, 0]], "relaxed_in": "r²SCAN", "starting_structure": "a calculated one from the Materials Project"}, "values": {"neel_temperature_without_4f_moments_K": null, "mean_field_temperature_without_4f_moments_K": null, "curie_weiss_temperature_without_4f_moments_K": -385, "model_keeps_the_order": false, "magnon_bandwidth_meV": null, "mean_spins_with_what_they_induce_μB": {"Os": 2.85}, "chief_couplings": [{"pair": "Os–Os", "distance_Å": 5.99, "neighbours": 4, "spins": "parallel", "J_meV": -12.2}, {"pair": "Os–Os", "distance_Å": 5.99, "neighbours": 8, "spins": "opposed", "J_meV": -6.8}, {"pair": "Os–Os", "distance_Å": 8.47, "neighbours": 4, "spins": "parallel", "J_meV": 0.9}, {"pair": "Os–Os", "distance_Å": 8.47, "neighbours": 2, "spins": "parallel", "J_meV": 0.5}, {"pair": "Os–Os", "distance_Å": 10.38, "neighbours": 16, "spins": "opposed", "J_meV": -0.09}, {"pair": "Os–Os", "distance_Å": 10.38, "neighbours": 8, "spins": "parallel", "J_meV": -0.04}]}, "ground_state": {"method": "r²SCAN", "program": "our DFT code", "energy_above_hull_meV_per_atom": 0, "magnetic_order_without_4f_moments": "antiferromagnetic"}, "notes_on_the_results": {"notes": ["In this calculation it is an insulator. The 4f spins of Sm are left out, since those electrons are held in the core. So these results are for the other spins alone. In the real crystal the 4f spins couple to those, which can change the order, its temperature and its magnons, most where the other spins' own couplings are weak.", "All of one atom's couplings add up to: Os +10.8 meV. In such a sum each counts as positive where it favours this order. The model fades them out between 7 and 14 Å, and each sum is of the faded ones, though the chief couplings are given whole. Pairs that the crystal's symmetry relates have different couplings in this order, which no Heisenberg model on a rigid lattice would give. The couplings are therefore averaged, and then add up to: Os +39.4 meV. In the model, parallel spins lie 69 meV per spin above this order, with the structure held.", "This order isn't quite stable in the model, but cooling it in UppASD finds nothing that is lower by a thousandth of its energy. That is for the averaged couplings. With those that were calculated, a small turn lowers this order's energy markedly, so a canted state or another order may lie lower.", "In a classical Monte Carlo (UppASD) it orders at 70 K, against 152 K in mean field. Couplings that oppose this order cancel 47% of those that favour it. The Monte Carlo's figure is sensitive to errors in that share.", "Magnons, by UppASD's linear spin-wave theory without anisotropy: their band is 51 meV wide, and long waves travel at 33 km/s in the fastest direction. The long waves' speed in the slowest direction couldn't be settled.", "Since the couplings that were calculated leave this order far from stable, neither its ordering temperatures nor its magnons count as values.", "The remaining notes are on the crystal's structure and ground state.", "Without a U, the gap in r²SCAN of a compound with moments on an open d shell can be several times too narrow."]}, "run_times": {"this_property": ["Our DFT code, r²SCAN single point (20 atoms, 64 k-points, spin-polarised, light settings): 22 s on 4 vCPUs (AMD EPYC).", "Our DFT code, r²SCAN single point with exchange couplings (20 atoms, 108 k-points, spin-polarised): 2.8 min on 16 vCPUs (AMD EPYC).", "UppASD, classical Heisenberg Monte Carlo temperature scan with the model's ground state and spin waves (2 spins and 78 couplings per cell, supercells of some thousands of spins): 23 s on 16 vCPUs (AMD EPYC).", "Together these used 52 vCPU-minutes."]}}